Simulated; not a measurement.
{"formula": "NbRu2Cu", "space_group": "P4/mmm", "property": "relaxed structure and formation energy", "method": {"name": "r²SCAN", "program": "dft", "known_error": "On alloys and other crystals with few anions or none in our tests, it missed measured formation enthalpies by 0.05 eV per atom and volumes by 1.5% on average. Its competing phases and elements may have used any of our builds. Put on one zero, their energies agreed within 0.13 meV per atom in nine of ten, but about one magnetic run in fifty ended in another state."}, "notes": ["The hull is built from a list of measured and predicted phases of these elements, in the same method. Most of those were relaxed by a learned potential and then loosely by DFT, which in a few left the potential's cell as it was.", "In our tests the cohesive energies of 22 transition metals missed by 0.4 eV per atom on average, and a compound carries its elements' errors in proportion.", "The states at the Fermi level are averaged over about 0.1 eV.", "The formation energy is relative to bcc Nb, hcp Ru and fcc Cu.", "Our list of phases has no other structure of this formula, so none was compared.", "The calculation leaves out spin–orbit coupling, which is strong on Ru, and can change or remove the moments, and with them the order and any gap."], "caution": "Some of these results are doubtful; see the notes after them.", "values": {"formation_energy_eV_per_atom": -0.107, "energy_above_hull_meV_per_atom": 87, "cohesive_energy_eV_per_atom": 5.84, "band_gap_eV": 0.0, "states_at_fermi_level_per_eV_per_atom": 0.86, "unenhanced_sommerfeld_coefficient_mJ_per_K2_per_mol_of_atoms": 2.03, "density_g_per_cm3": 10.61, "volume_Å3_per_atom": 14.03, "magnetic_order": "ferromagnetic", "kind_of_order_is_decided_in_this_method": true, "net_moment_μB_per_formula_unit": 0.73, "dimensions_of_bonding": 3, "is_polar": false, "nearest_neighbours_Å": {"Nb–Ru": 2.67, "Ru–Cu": 2.67}, "neighbours": {"Nb": "8 Ru at 2.67 Å and 4 Cu at 2.79 Å [cuboctahedron]", "Ru": "4 Nb at 2.67 Å, 4 Cu at 2.67 Å and 4 Ru at 2.79 Å [cuboctahedron]", "Cu": "8 Ru at 2.67 Å and 4 Nb at 2.79 Å [cuboctahedron]"}, "shortest_distances_of_other_pairs_Å": {"Nb–Nb": 3.61, "Cu–Cu": 3.61}, "lowest_mixture_of_other_formulas": [{"formula": "Nb3Ru5", "space_group": "Pbam", "share_of_atoms": 0.667, "formation_energy_eV_per_atom": -0.292, "structure_is_from": "our own calculations"}, {"formula": "Cu", "share_of_atoms": 0.25}, {"formula": "Ru", "share_of_atoms": 0.083}], "energy_above_that_mixture_meV_per_atom": 87}, "structure": {"cell": {"a": 3.94, "c": 3.614}, "sites": [["Nb", "1a", 0, 0, 0], ["Ru", "2e", 0, 0.5, 0.5], ["Cu", "1c", 0.5, 0.5, 0]], "relaxed_in": "r²SCAN", "before_relaxation": {"source": "a calculated one from the Alexandria database", "space_group": "P4/mmm", "cell": {"a": 3.963, "c": 3.679}, "sites": [["Nb", "1a", 0, 0, 0], ["Ru", "2e", 0, 0.5, 0.5], ["Cu", "1c", 0.5, 0.5, 0]]}}, "notes_on_the_results": {"notes": ["DFT reaches this structure both by itself and after a learned potential has taken the relaxation's first steps. No distortion of lower symmetry was looked for, except any that an order of spins or orbitals brings, so the crystal may be unstable against one.", "DFT often gives a metal weak moments that the real one lacks, so this one's may not be real."]}, "run_times": {"relaxation_and_ground_state": ["The learned potential PET-MAD, first guess at the structure, which DFT may not use (4 atoms): 12 s on 4 vCPUs (AMD EPYC).", "r²SCAN single point, 5 runs (4 atoms): from 4 s (150 k-points, spin-polarised) to 8 s (588 k-points, spin-polarised, light settings) on 4 vCPUs, summing to 28 s.", "r²SCAN relaxation, 4 runs (4 atoms, spin-polarised): from 12 s (250 k-points, 5 steps) to 26 s (686 k-points, 7 steps) on 4 vCPUs, summing to 79 s.", "r²SCAN relaxation, 2 runs (4 atoms, 3,718 k-points, 5 steps): 9 s and 18 s (spin-polarised) on 16 vCPUs (AMD EPYC).", "r²SCAN single point, 5 runs (spin-polarised, light settings): from 23 s (8 atoms, 300 k-points) to 28 s (8 atoms, 294 k-points) on 4 vCPUs (AMD EPYC), summing to 2.1 min.", "r²SCAN single point with band energies (4 atoms, 3,718 k-points, bands at 333 k-points, spin-polarised): 11 s on 16 vCPUs (AMD EPYC).", "Together these used 26 vCPU-minutes."]}}